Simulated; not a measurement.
{"formula": "K2LaP2S7", "space_group": "P2_1/c", "property": "orbital make-up of the electronic states", "method": {"name": "r²SCAN+rVV10, with Löwdin's projections of the states", "program": "our DFT code", "known_error": "In our tests on 61 crystals, our DFT code and VASP agreed within 0.05 eV on a centre and 1 point on a share nine times in ten, but another choice of orbitals often changes a share by 10 to 60% of itself, and typically moves a centre by 0.1 eV, or by 0.3 for an early metal's d and 0.7 for a metal's p."}, "notes": ["Our DFT code projects the states on free atoms' orbitals, made orthogonal by Löwdin's method, and our own script averages over energy, so counts and shares are approximate.", "A shell's centre is the mean energy of the middle 80% of its filled states, over all its element's atoms, and its marks are the means around their 10% and 90% points. Its count includes its share of the bonds, so a formally empty shell has one too.", "Energies are from the valence-band top, and states are counted down to −12 eV, or −17 for K 3p, La 5d, P 3p and S 3p. A shell may have gaps between its marks, so its centre is a mean and needn't be a level. Weight in a distant band can pull a mark far out, and the centre too.", "The shares of the highest filled and the lowest empty state are means over any states that are degenerate with them. Those within 0.3 eV can differ, since a flatter band nearby can outweigh that state.", "The rest of the states lies in shells that aren't named, such as most elements' outer s, or in no orbital, as between the atoms. Most metals' empty p shells aren't projected on, so their neighbours' counts and shares take in part of that weight.", "The d shell of La is wide enough to take in part of the neighbours' states, so its weight in the filled states can be too high.", "The f shell of La is empty in the free atom, so its count is mixed in from other states, and its weight in the filled states depends much on the projection.", "r²SCAN puts the empty f levels of La too low, so their share of the lowest empty states can be too high.", "The remaining notes are on the crystal's structure and ground state.", "The gap in r²SCAN+rVV10 is typically 20 to 30% too narrow, by our tests."], "caution": "The crystal's structure or ground state is in some doubt; see the notes after the results.", "structure": {"cell": {"a": 8.993, "b": 6.819, "c": 20.875, "beta": 107.3}, "sites": [["K", "4e", 0.1576, 0.0326, 0.3093], ["K", "4e", 0.252, 0.5098, 0.4918], ["La", "4e", 0.3385, 0.0235, 0.6507], ["P", "4e", 0.0429, 0.0103, 0.4557], ["P", "4e", 0.4253, 0.5176, 0.3324], ["S", "4e", 0.0359, 0.2352, 0.5992], ["S", "4e", 0.0634, 0.749, 0.0963], ["S", "4e", 0.2103, 0.0066, 0.7634], ["S", "4e", 0.2745, 0.0319, 0.4945], ["S", "4e", 0.4118, 0.0667, 0.2177], ["S", "4e", 0.4295, 0.75, 0.3935], ["S", "4e", 0.472, 0.2233, 0.8922]], "relaxed_in": "r²SCAN+rVV10", "starting_structure": "a measured one from the Crystallography Open Database"}, "values": {"filled_shells": {"K 3p": {"electrons_per_atom": 6.0, "centre_eV": -12.87, "lower_mark_eV": -13.1, "upper_mark_eV": -12.4}, "La 5d": {"electrons_per_atom": 1.7, "centre_eV": null, "lower_mark_eV": null, "upper_mark_eV": -0.8}, "La 4f": {"electrons_per_atom": 0.2, "centre_eV": -1.21, "lower_mark_eV": -3.6, "upper_mark_eV": -0.3}, "P 3p": {"electrons_per_atom": 2.9, "centre_eV": null, "lower_mark_eV": null, "upper_mark_eV": -3.5}, "S 3p": {"electrons_per_atom": 4.7, "centre_eV": -2.04, "lower_mark_eV": -5.5, "upper_mark_eV": -0.4}}, "shares_within_0.3_eV_of_the_valence_band_top_percent": {"S 3p": 94, "La 5d": 2, "La 4f": 1, "P 3p": 1, "the rest": 3}, "shares_within_0.3_eV_of_the_conduction_band_bottom_percent": {"S 3p": 26, "La 5d": 23, "La 4f": 15, "P 3p": 5, "the rest": 30}, "shares_of_the_highest_filled_state_percent": {"S 3p": 97, "La 4f": 1, "La 5d": 1, "the rest": 2}, "shares_of_the_lowest_empty_state_percent": {"S 3p": 28, "La 5d": 23, "La 4f": 11, "P 3p": 5, "the rest": 32}}, "ground_state": {"method": "r²SCAN+rVV10", "program": "our DFT code", "energy_above_hull_meV_per_atom": 0, "magnetic_order": "none"}, "notes_on_the_results": {"notes": ["Part of La 5d lies far down, among the s bands, which pull its lower mark down to −11.6 eV, and can pull its centre too, which comes out at −3.18 eV, so neither is given as a value.", "Part of P 3p lies far down, among the s bands, which pull its lower mark down to −12.6 eV, and can pull its centre too, which comes out at −7.26 eV, so neither is given as a value.", "The highest energy at which K 3p holds most of the states is −12.61 eV, with no empty range between that and the next filled states.", "The remaining notes are on the crystal's structure and ground state.", "Learned potentials relaxed some other structures of this formula and put them higher, and DFT didn't calculate them, so one may still be lower."]}, "run_times": {"this_property": ["Our DFT code, r²SCAN+rVV10 single point with density of states (48 atoms, 36 k-points, 168-point k-mesh for the density of states): 3.5 min on 16 vCPUs (AMD EPYC)."]}}